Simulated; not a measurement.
{"formula": "La4In3Sn", "space_group": "I4/mmm", "property": "orbital make-up of the electronic states", "method": {"name": "r²SCAN, with Löwdin's projections of the states", "program": "our DFT code", "known_error": "In our tests on 61 crystals, our DFT code and VASP agreed within 0.05 eV on a centre and 1 point on a share nine times in ten, but another choice of orbitals often changes a share by 10 to 60% of itself, and typically moves a centre by 0.1 eV, or by 0.3 for an early metal's d and 0.7 for a metal's p."}, "notes": ["Our DFT code projects the states on free atoms' orbitals, made orthogonal by Löwdin's method, and our own script averages over energy, so counts and shares are approximate.", "A shell's centre is the mean energy of the middle 80% of its filled states, over all its element's atoms, and its marks are the means around their 10% and 90% points. Its count includes its share of the bonds, so a formally empty shell has one too.", "Energies are from the Fermi level, and states are counted down to −12 eV, or −17 for La 5d, In 5s, In 5p, Sn 5s and Sn 5p. A shell may have gaps between its marks, so its centre is a mean and needn't be a level. Weight in a distant band can pull a mark far out, and the centre too.", "Densities of states are of both spins, and are converged to about 5%, except beside narrow peaks and in dips. Those at the Fermi level are averaged over about 0.1 eV, so beside a steep edge they take in its tail.", "The rest of the states lies in shells that aren't named, such as most elements' outer s, or in no orbital, as between the atoms. Most metals' empty p shells aren't projected on, so their neighbours' counts and shares take in part of that weight.", "The d shell of La is wide enough to take in part of the neighbours' states, so its weight in the filled states and at the Fermi level can be too high.", "The f shell of La is empty in the free atom, so its count is mixed in from other states, and its weight in the filled states and at the Fermi level depends much on the projection.", "These states are calculated without spin–orbit coupling, which would split In 5p and Sn 5p."], "caution": "The crystal's structure or ground state is in some doubt; see the notes after the results.", "values": {"filled_shells": {"La 5d": {"electrons_per_atom": 2.2, "centre_eV": -1.98, "lower_mark_eV": -5.7, "upper_mark_eV": -0.4}, "La 4f": {"electrons_per_atom": 0.1, "centre_eV": -1.18, "lower_mark_eV": -3.4, "upper_mark_eV": -0.2}, "In 5s": {"electrons_per_atom": 1.2, "centre_eV": -5.56, "lower_mark_eV": -6.2, "upper_mark_eV": -3.4}, "In 5p": {"electrons_per_atom": 1.9, "centre_eV": -1.68, "lower_mark_eV": -3.8, "upper_mark_eV": -0.6}, "Sn 5s": {"electrons_per_atom": 1.4, "centre_eV": -7.35, "lower_mark_eV": -7.8, "upper_mark_eV": -5.1}, "Sn 5p": {"electrons_per_atom": 2.7, "centre_eV": -2.04, "lower_mark_eV": -3.3, "upper_mark_eV": -0.8}}, "states_at_the_fermi_level_per_eV_per_atom": 0.45, "mean_states_per_eV_per_atom_in_ranges_from_the_fermi_level": {"−1.5 to 0 eV": 0.67, "−0.3 to 0 eV": 0.4, "0 to 0.3 eV": 0.78, "0 to 1.5 eV": 1.37}, "shares_at_the_fermi_level_percent": {"La 5d": 43, "In 5p": 23, "La 4f": 11, "Sn 5p": 9, "In 5s": 6, "Sn 5s": 2, "the rest": 7}, "states_at_the_fermi_level_per_eV_per_atom_of_its_element": {"La 5d": 0.38, "La 4f": 0.097, "In 5s": 0.067, "In 5p": 0.28, "Sn 5s": 0.06, "Sn 5p": 0.32}}, "structure": {"cell": {"a": 5.645, "c": 15.541}, "sites": [["La", "8g", 0, 0.5, 0.1247], ["In", "2a", 0, 0, 0], ["In", "4e", 0, 0, 0.2465], ["Sn", "2b", 0, 0, 0.5]], "relaxed_in": "r²SCAN", "starting_structure": "a calculated one from the Alexandria database"}, "ground_state": {"method": "r²SCAN", "program": "our DFT code", "energy_above_hull_meV_per_atom": 72, "magnetic_order": "none"}, "notes_on_the_results": {"notes": ["Within 1.5 eV of the Fermi level the density of states, per eV and atom and averaged over about 0.1 eV, is highest (2.26) at the upper end of that range. Within 1.5 eV of the Fermi level it is lowest (0.39) at −0.15 eV.", "The remaining notes are on the crystal's structure and ground state.", "Another structure of this formula, one built by analogy with a form of La₄Pb₃Sn, in space group Pmm2, lies 56 meV per atom below the crystal."]}, "run_times": {"this_property": ["Our DFT code, r²SCAN single point with density of states (8 atoms, 7×7×7 k-mesh, 13×13×13 k-mesh for the density of states): 21 s on 16 vCPUs (AMD EPYC)."]}}